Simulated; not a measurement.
{"formula": "FeRuSb6", "space_group": "C2/m", "property": "Bader charges", "method": {"name": "r²SCAN+rVV10, with Bader's analysis of the density", "program": "our DFT code", "known_error": "In our tests on over 100 crystals, our DFT code's and VASP's mean charges of an element differed by 0.01 e in the median, and by about 0.3 e at most, in perchlorates, where our DFT code's match a calculation with all the electrons."}, "notes": ["Sites are numbered by element in the order of the structure's list, and are given only where an element's atoms differ by 0.05 e or more.", "A Bader charge is not an oxidation state: in a salt it's usually smaller, and in an alloy it also counts how the atoms share the space.", "Our own script averages the atoms' charges, and gives any maximum of the density on a bond between two like atoms of a non-metal or metalloid to those atoms.", "Electrons between the atoms, as in an electride, count as an atom's unless the density has a maximum there.", "The values leave out spin–orbit coupling.", "The remaining notes are on the crystal's structure and ground state.", "r²SCAN puts the magnetic metals Cr, Fe and Co too low in energy beside many of their compounds, so one that has been made can seem unstable, most of all where that element is among its competing phases.", "r²SCAN+rVV10 can give a metal moments that are too large, or that the real one lacks, and can choose the wrong order."], "caution": "The crystal's structure or ground state is in some doubt; see the notes after the results.", "values": {"mean_charges_e": {"Fe": 0.16, "Ru": -0.5, "Sb": 0.06}, "charges_of_unlike_sites_e": {"Sb1": 0.22, "Sb2": -0.1, "Sb3": 0.06, "Sb4": 0.05}, "mean_basin_volumes_Å3": {"Fe": 14.0, "Ru": 19.4, "Sb": 27.4}}, "structure": {"cell": {"a": 13.129, "b": 9.268, "c": 9.286, "beta": 135.12}, "sites": [["Fe", "4e", 0.25, 0.25, 0], ["Ru", "4f", 0.25, 0.25, 0.5], ["Sb", "4i", 0.1661, 0, 0.3203], ["Sb", "4i", 0.1588, 0, 0.0036], ["Sb", "8j", -0.0004, 0.3448, 0.8382], ["Sb", "8j", 0.1558, 0.1612, 0.6546]], "relaxed_in": "r²SCAN+rVV10", "starting_structure": "a calculated one from the Alexandria database"}, "ground_state": {"method": "r²SCAN+rVV10", "program": "our DFT code", "energy_above_hull_meV_per_atom": 38, "magnetic_order": "antiferromagnetic"}, "notes_on_the_results": {"notes": ["The remaining notes are on the crystal's structure and ground state.", "The ground state's bands, in r²SCAN+rVV10, touch or overlap only slightly, and that functional can close a real gap."]}, "run_times": {"this_property": ["Our DFT code, r²SCAN+rVV10 single point with Bader charges (32 atoms, 108 k-points, spin-polarised): 2.9 min on 16 vCPUs (AMD EPYC)."]}}